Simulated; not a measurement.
{"series": "W–C pairs in conductors", "what_changes": "the host", "about": "These values are gathered from the members' own records, and the series may have further members that aren't given here. A pair of members is compared in the methods that have both. The methods disagree on it if two put it in opposite orders, each by more than any stated margin, and it's otherwise too close to tell if one is within that margin. Signs are counted likewise. A percentage is null where the mean size is within the margin. Agreement between methods doesn't show that they're right.", "quantities": [{"quantity": "the greatest binding energy among the forms calculated, positive where the two attract, in eV", "methods_and_checks": ["Plane-wave PAW DFT in VASP 6.6.1, at 0 K and with no zero-point energy, in one periodic supercell of the ideal crystal. The learned potential PET-MAD proposed starts, and r²SCAN relaxed them. PBEsol and RPBE are single points on those structures, scaled to each one's own volume, and might themselves prefer others. All three share r²SCAN's corrections for a denser k-mesh and for elastic images. Against five measured pairs of substitutional metals in Cu and Ag, r²SCAN's mean error is 0.03 eV (29%), and it missed our mark on their differences, so close members may be out of order. It binds six measured pairs with interstitial guests in Nb and Ta 8 to 80% too weakly, which met our mark for two interstitials, and missed it for an interstitial with a substitutional guest. Compounds haven't been checked. In three tests in Al and Cu, a larger cell moved r²SCAN's values by 0.001 to 0.08 eV (2 to 60%)."], "members": [{"member": "Cu, with W (in place of Cu) and C (between the sites)", "note": "r²SCAN's are 1.90 Å apart.", "r²SCAN": 1.232, "PBEsol": 1.163, "RPBE": 1.3}, {"member": "Mo, with W (in place of Mo) and C (between the sites)", "note": "r²SCAN's are 4.84 Å apart.", "r²SCAN": 0.016, "PBEsol": 0.01, "RPBE": 0.013}, {"member": "Ru, with W (in place of Ru) and C (between the sites)", "note": "r²SCAN's are 2.07 Å apart. Its own record lists doubts.", "r²SCAN": 0.144, "PBEsol": 0.135, "RPBE": 0.129}], "agreement": {"margin": 0.02, "all methods": {"on_each_member's_sign": {"agree": 2, "disagree": 0, "too_close_to_tell": 1}, "on_each_pair's_order": {"agree": 3, "disagree": 0}}, "PBEsol against r²SCAN": {"on_each_member's_sign": {"agree": 2, "disagree": 0, "too_close_to_tell": 1}, "on_each_pair's_order": {"agree": 3, "disagree": 0}, "mean_difference": -0.028, "mean_absolute_difference_as_percent_of_the_mean_size": 6.0, "mean_absolute_difference_in_changes_between_members_as_percent_of_their_mean_size": 5.2}, "RPBE against r²SCAN": {"on_each_member's_sign": {"agree": 2, "disagree": 0, "too_close_to_tell": 1}, "on_each_pair's_order": {"agree": 3, "disagree": 0}, "mean_difference": 0.0167, "mean_absolute_difference_as_percent_of_the_mean_size": 6.2, "mean_absolute_difference_in_changes_between_members_as_percent_of_their_mean_size": 6.8}}}, {"quantity": "the binding energy of the closest form calculated (r²SCAN's lowest of any within 0.15 Å of the least distance), positive where the two attract, in eV", "methods_and_checks": ["Plane-wave PAW DFT in VASP 6.6.1, at 0 K and with no zero-point energy, in one periodic supercell of the ideal crystal. The learned potential PET-MAD proposed starts, and r²SCAN relaxed them. PBEsol and RPBE are single points on those structures, scaled to each one's own volume, and might themselves prefer others. All three share r²SCAN's corrections for a denser k-mesh and for elastic images. Against five measured pairs of substitutional metals in Cu and Ag, r²SCAN's mean error is 0.03 eV (29%), and it missed our mark on their differences, so close members may be out of order. It binds six measured pairs with interstitial guests in Nb and Ta 8 to 80% too weakly, which met our mark for two interstitials, and missed it for an interstitial with a substitutional guest. Compounds haven't been checked. In three tests in Al and Cu, a larger cell moved r²SCAN's values by 0.001 to 0.08 eV (2 to 60%)."], "members": [{"member": "Cu, with W (in place of Cu) and C (between the sites)", "note": "r²SCAN's are 1.90 Å apart.", "r²SCAN": 1.232, "PBEsol": 1.163, "RPBE": 1.3}, {"member": "Mo, with W (in place of Mo) and C (between the sites)", "note": "r²SCAN's are 1.96 Å apart.", "r²SCAN": -0.067, "PBEsol": -0.096, "RPBE": -0.079}, {"member": "Ru, with W (in place of Ru) and C (between the sites)", "note": "r²SCAN's are 2.07 Å apart. Its own record lists doubts.", "r²SCAN": 0.144, "PBEsol": 0.135, "RPBE": 0.129}], "agreement": {"margin": 0.02, "all methods": {"on_each_member's_sign": {"agree": 3, "disagree": 0}, "on_each_pair's_order": {"agree": 3, "disagree": 0}}, "PBEsol against r²SCAN": {"on_each_member's_sign": {"agree": 3, "disagree": 0}, "on_each_pair's_order": {"agree": 3, "disagree": 0}, "mean_difference": -0.0357, "mean_absolute_difference_as_percent_of_the_mean_size": 7.4, "mean_absolute_difference_in_changes_between_members_as_percent_of_their_mean_size": 4.6}, "RPBE against r²SCAN": {"on_each_member's_sign": {"agree": 3, "disagree": 0}, "on_each_pair's_order": {"agree": 3, "disagree": 0}, "mean_difference": 0.0137, "mean_absolute_difference_as_percent_of_the_mean_size": 6.6, "mean_absolute_difference_in_changes_between_members_as_percent_of_their_mean_size": 6.4}}}]}